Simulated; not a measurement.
{"step": "Ti(NH3)CpCl* → Ti(NH2)CpCl* + H*", "abbreviations": {"Cp": "cyclopentadienyl, C5H5"}, "face": "TiN(100)", "about": "Part of a network of reactions for the thermal atomic layer deposition of TiN on itself. The slab was cut from the crystal at rev-vdW-DF2's lattice (a = 4.230 Å), and is 6.4 Å thick, with its lowest 50% of atoms held and N and Ti outermost. In rev-vdW-DF2 it had the lowest surface energy of 6 endings with the film's own formula, of 6 low-index faces that aren't polar, each in its smallest cell. In rev-vdW-DF2's tests of this slab with Cl, CO and an adatom, a finer k-mesh than the energies' moved an energy of adsorption by up to 0.03 eV (1.4%), a wider cell (where the site was the same) by 0.010 eV (0.5%), and more held layers by 0.12 eV (6.2%), where the percentages are of those energies' mean size. Its low work function can bring the program's warning of density in the vacuum, but 7.5 Å more vacuum moved the energies of NH₃, NH₂ and Br by under 0.001 eV (0.1% of their binding). Vibrations are taken on a rigid slab, so by the reduced mass the stretch of a bond to one of its N, other than H's, can be a quarter or more too low.", "method": "Plane-wave PAW DFT in our DFT code. rev-vdW-DF2 made the structures and vibrations, from starts that learned potentials proposed, and r²SCAN+rVV10, optB88-vdW and RPBE are single points on those structures. optB88-vdW is close kin to rev-vdW-DF2, so their agreement shows little, and RPBE has no dispersion, so it binds large fragments too weakly. A star marks what is adsorbed. Each fragment is alone in its cell on a clean face, where a film that grows is crowded and rough. Energies are electronic, with no zero-point energy unless they say so. The slab is Ti48N48, with its lowest 48 atoms held, in a cell of 1.07 nm² by 25 Å, with a dipole correction. Its k-mesh is 2×2 shifted for structures and 3×3 for energies, which are extrapolated from a Gaussian smearing of 0.2 eV. Each energy had a search for lower electronic states. rev-vdW-DF2's also tested for a magnet, and the other methods have spin only where it found one. Wavenumbers are with the slab held still, so by the reduced mass the stretch of a bond to one of its atoms is too low, by up to about half where that atom is much the lighter. Reactants and products are each at their lowest found, and apart, from runs that aren't among those timed here. Atoms count as bonded within 1.22 times the sum of their covalent radii plus 0.1 Å, and hollows of different stacking aren't told apart.", "search": "The learned potential PET-MAD began 18 scans and 40 guesses with the bonds half made, and refined the lowest, which it also tried at 24 other places. Another learned potential climbed from 32 copies of the lowest tops. DFT tried 2 of the lowest paths, and a lower one may exist. Moves between sites and conformers are taken to be faster than the step. One calculator jumped between all these structures, which is the likely cause of any warning on its trajectory's energy.", "known_errors": ["Against 15 barriers of small molecules on Ru, Rh, Ir and NiAl, derived from measurements (three are those of functionals that match molecular beams, one of them RPBE), the mean absolute error was 0.41 eV (46% of the mean size) in rev-vdW-DF2, 0.50 (55%) in r²SCAN+rVV10, 0.35 (39%) in optB88-vdW and 0.16 (18%) in RPBE. On average rev-vdW-DF2 put the 7 from the gas 0.56 eV (77%) too low, the 5 splittings on the surface 0.29 eV (31%) too low and the 3 recombinations 0.28 eV (22%) too high. In rev-vdW-DF2, 29 differences between them of over 0.2 eV (0.87 on average) were 58% off, and 86% had the right sign. So rev-vdW-DF2 missed our pass mark (0.2 eV and 25%, with differences under 50% off and 85% right in sign). RPBE met it. Trends between faces are barely tested. No measured case had a halogen, a precursor or a large ligand, or was on Mo or a silicide.", "In all 26 whole reactions that were checked against tabulated enthalpies (of metal halides, carbonyls and RuO₄), all four methods put the way from the gaseous precursor to the film too far uphill, by a mean 1.6 to 1.9 eV a molecule (47% to 57% of the mean size). Their spread doesn't show this error, and how it's shared among the steps is unknown.", "A random 162 steps were searched again on PET-MAD alone, about three times as hard and from another seed. In rev-vdW-DF2 its top was over 0.1 eV lower (about 14% of a typical barrier) in 24, and that much higher in 11. Only 10 of the lower ones were converged saddles that lead to the products, and those were at most 0.5 eV lower.", "As a test of the program alone, VASP made r²SCAN+rVV10 single points on the same structures for 1099 steps of smaller fragments without spin. Its barriers differed from our DFT code's by a mean 0.004 eV (0.6% of their mean size), and by at most 0.03."], "outcome": "The top is a saddle that was converged on DFT's forces, with a negative curvature along its mode. DFT relaxations from its two sides gave the structures before and after it. Those could stop at 0.05 eV/Å, so either may be a shelf and no true minimum.", "top_above_the_reactants_eV": {"rev-vdW-DF2": 0.39, "r²SCAN+rVV10": 0.45, "optB88-vdW": 0.45, "RPBE": 0.52, "range": "0.13 eV, 29% of their mean size (0.06 eV without RPBE)"}, "reaction_energy_eV": {"rev-vdW-DF2": -0.64, "r²SCAN+rVV10": -0.72, "optB88-vdW": -0.74, "RPBE": -0.62, "range": "0.12 eV, 18% of their mean size (0.10 eV without RPBE)", "signs": "agree"}, "rates": {"about": "By transition-state theory, at kT/h over the highest in free energy of the top and the two sides, with no tunnelling, diffusion or count of equivalent paths. Where two fragments meet, a constant is per site, and is to be multiplied by both coverages. The adsorbate's atoms vibrate harmonically on a rigid slab, with imaginary modes and those under 50 cm⁻¹ raised to that, which understates the entropy of what is loosely bound.", "°C": [200, 300, 400], "forward": {"rev-vdW-DF2_zero_point_change_to_the_top_eV": -0.13, "rev-vdW-DF2_prefactor_over_the_top_at_300_°C_per_s": "1.8e+12", "log10_rate_constant_per_s": {"rev-vdW-DF2": [9.5, 10.0, 10.4], "r²SCAN+rVV10": [8.9, 9.5, 9.9], "optB88-vdW": [8.9, 9.5, 9.9], "RPBE": [8.1, 8.9, 9.4], "range": [1.4, 1.1, 1.0], "range_without_RPBE": [0.6, 0.5, 0.5]}}, "backward": {"rev-vdW-DF2_zero_point_change_to_the_top_eV": 0.02, "rev-vdW-DF2_prefactor_over_the_top_at_300_°C_per_s": "5.1e+12", "log10_rate_constant_per_s": {"rev-vdW-DF2": [1.5, 3.5, 4.8], "r²SCAN+rVV10": [-0.1, 2.2, 3.7], "optB88-vdW": [-0.1, 2.1, 3.7], "RPBE": [0.3, 2.5, 4.0], "range": [1.6, 1.4, 1.1], "range_without_RPBE": [1.6, 1.4, 1.1]}}}, "in_rev-vdW-DF2": {"apart": {"Ti(NH3)CpCl*": "Ti to 1 N and 4 Ti; Cl to 1 Ti", "Ti(NH2)CpCl*": "Ti to 1 N and 4 Ti; Cl to 1 Ti; N to 1 Ti", "H*": "H to 1 Ti"}, "along_the_path": {"before": {"eV_against_the_top_on_the_structures_mesh": -0.39, "parting_N13–H16_Å": 1.04, "bonded": "Ti to 1 N and 4 Ti; Cl to 1 Ti"}, "top": {"eV_against_the_top_on_the_structures_mesh": 0.0, "parting_N13–H16_Å": 1.34, "bonded": "Ti to 1 N and 4 Ti; Cl to 1 Ti; N to 1 Ti; H to 1 Ti"}, "after": {"eV_against_the_top_on_the_structures_mesh": -0.57, "parting_N13–H16_Å": 2.25, "bonded": "Ti to 1 N and 4 Ti; Cl to 1 Ti; N to 1 Ti; H to 1 N"}}, "at_the_top": {"bonds_to_the_slab_Å": {"Ti1–N(s)": [2.04], "Ti1–Ti(s)": [2.8, 3.04, 3.07, 3.3], "Cl12–Ti(s)": [2.54], "N13–Ti(s)": [2.25], "H16–Ti(s)": [1.96]}, "own_bonds_Å": {"Ti1–C2": 2.38, "Ti1–C4": 2.38, "C2–C4": 1.42, "Ti1–C6": 2.37, "C4–C6": 1.42, "Ti1–C8": 2.34, "C6–C8": 1.44, "Ti1–C10": 2.35, "C2–C10": 1.42, "C8–C10": 1.42, "Ti1–Cl12": 2.4, "Ti1–N13": 2.23, "N13–H16": 1.34}, "bader_charge_e": 0.1, "bader_charges_e": {"Ti1": 1.53, "C2": -0.14, "C4": -0.12, "C6": -0.18, "C8": -0.23, "C10": -0.15, "Cl12": -0.7, "N13": -1.22}, "work_function_eV": {"clean": 3.17, "with_it": 3.04}, "d_band_centre_of_the_bonded_atoms_when_clean_eV": 0.79, "moment_of_the_cell_μB": 0.52, "largest_move_of_a_slab_atom_Å": 0.13, "wavenumbers_cm-1": "1368i 50 82 88 96 117 147 181 186 204 265 299 331 364 410 422 522 589 594 671 753 765 775 798 815 823 874 877 975 993 1036 1050 1108 1230 1301 1341 1352 1407 1414 1471 1558 3057 3113 3122 3133 3149 3314 3414", "structure_Å": "Ti1 0.00 0.00 2.06; C2 -0.65 -0.21 4.34; H3 -0.29 0.50 5.08; C4 -0.01 -1.42 3.97; H5 0.94 -1.78 4.37; C6 -0.77 -2.05 2.96; H7 -0.58 -3.02 2.51; C8 -1.90 -1.21 2.68; H9 -2.77 -1.47 2.08; C10 -1.82 -0.08 3.55; H11 -2.55 0.73 3.58; Cl12 2.34 0.27 2.50; N13 -0.26 2.21 2.11; H14 0.62 2.54 2.54; H15 -1.02 2.38 2.78; H16 -0.52 3.18 1.23; Ti(s) -0.32 1.75 -0.10; Ti(s) 2.21 0.12 -0.03; Ti(s) -2.05 -0.74 -0.11; Ti(s) 0.50 -2.42 -0.12; N(s) 0.07 -0.32 0.05"}}, "run_times": ["a search for a fragment's poses with the learned potential PET-MAD (112 atoms): 757 s on 16 vCPUs (Intel Xeon).", "a search for a step's saddles with the learned potential PET-MAD (112 atoms): 972 s on 16 vCPUs (AMD EPYC).", "rev-vdW-DF2 search for a saddle and its ends in our DFT code, with the learned potential PET-MAD choosing the steps (112 atoms): 1,104 s on 16 vCPUs (AMD EPYC).", "rev-vdW-DF2 relaxation of a slab in our DFT code (96 atoms): 72 s on 16 vCPUs (Intel Xeon).", "rev-vdW-DF2 single point on a slab in our DFT code, with a search for lower electronic states, 2 runs (96 atoms): 53 to 339 s each on 16 vCPUs (AMD EPYC, Intel Xeon).", "r²SCAN+rVV10 single point on a slab in our DFT code, with a search for lower electronic states (96 atoms): 141 s on 16 vCPUs (AMD EPYC).", "optB88-vdW single point on a slab in our DFT code, with a search for lower electronic states (96 atoms): 53 s on 16 vCPUs (AMD EPYC).", "RPBE single point on a slab in our DFT code, with a search for lower electronic states (96 atoms): 125 s on 16 vCPUs (Intel Xeon).", "searches for saddles and their ends with a learned potential, and not DFT (112 atoms): 16 s on one shared H100.", "rev-vdW-DF2 single point on a slab in our DFT code, with a search for lower electronic states (112 atoms): 239 s on 32 vCPUs (AMD EPYC).", "r²SCAN+rVV10 single point on a slab in our DFT code, with a search for lower electronic states (112 atoms): 502 s on 32 vCPUs (Intel Xeon).", "optB88-vdW single point on a slab in our DFT code, with a search for lower electronic states (112 atoms): 183 s on 32 vCPUs (AMD EPYC).", "RPBE single point on a slab in our DFT code, with a search for lower electronic states (112 atoms): 183 s on 32 vCPUs (AMD EPYC).", "rev-vdW-DF2 force constants of an adsorbate by finite differences in our DFT code, 3 runs (112 atoms): 752 to 2,778 s each on 16 vCPUs (AMD EPYC, Intel Xeon)."]}